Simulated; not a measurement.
{"formula": "BN", "space_group": "P6_3/mmc", "property": "core-level shift in X-ray photoemission", "of": {"line": "B 1s", "reference": "ZrB₂, in space group 191"}, "method": {"name": "r²SCAN without spin–orbit coupling, with a core electron taken out of one atom in a supercell of 96 atoms, and the valence electrons relaxed (ΔSCF). Our own script subtracts the reference crystal's result", "program": "VASP 6.6.1, with our DFT code and pydefect 0.10.1 for a charged supercell's images", "known_error": "In our tests on 31 lines of mostly covalent crystals with a gap and no oxygen or halogen, it missed the measured shifts by 0.3 eV on average, usually too high, and by about 0.9 in diamond, AlN and ZnS, while in ionic oxides most shifts were about 1 eV too high."}, "notes": ["The hole leaves the supercell charged. The screening part includes a correction of +0.45 eV for its periodic images, with the electrons' permittivity of 2.7 to 4.5 that our DFT code gives in r²SCAN.", "Counted from the valence band's top, as the known error's measurements of such crystals are too, a shift tells as much of that top as of the atom's charge. Counted from the Fermi level, as most spectra are, the line would lie higher by up to that top's real distance from the conduction band. The top is r²SCAN's, whose error differs between kinds of state, so a small shift between two crystals with unlike tops may be the functional's.", "A positive shift is a higher binding energy than the reference's. The initial-state part is from the level's depth in the ground state, and the screening part is positive where the hole is screened less well than in the reference. Satellites, vibrations and surfaces are left out.", "The level's depth is from the crystal's own cell, and the screening part from two runs of the supercell with the same settings, with the hole and without. There the hole's atom is a species of its own, and the others may have softer PAW files.", "The reference was calculated at its measured structure.", "The remaining notes are on the crystal's structure and ground state.", "The gap in r²SCAN+rVV10 is typically 20 to 30% too narrow, by our tests."], "structure": {"cell": {"a": 2.501, "c": 6.526}, "sites": [["B", "2c", "1/3", "2/3", 0.25], ["N", "2d", "1/3", "2/3", 0.75]], "relaxed_in": "r²SCAN+rVV10", "starting_structure": "a measured one from the Crystallography Open Database"}, "values": {"binding_energy_from_the_valence_band_top_eV": 188.29, "binding_energy_shift_eV": 0.39, "initial_state_part_eV": -1.86, "screening_part_eV": 2.25, "counted_from": "the valence band's top", "reference_counted_from": "the Fermi level"}, "measured": ["The measured binding energy of the core level of its B atoms is 188.27 eV, for the 1s line, counted from the valence band's top, by x-ray photoemission, on a film (Li et al., arXiv:1906.06891, 2019)."], "ground_state": {"method": "r²SCAN+rVV10", "program": "our DFT code", "energy_above_hull_meV_per_atom": 0, "magnetic_order": "none"}, "run_times": {"this_property": ["Our DFT code, r²SCAN DFPT permittivity and Born charges with their ground state (4 atoms, 324 k-points, 324-point k-mesh for the density and further k-points of its own for the field's response): 5 s on 4 vCPUs (AMD EPYC).", "pydefect, image-charge correction: 2 s on 4 vCPUs (AMD EPYC).", "Its runs, timed or not, include those on its reference."]}}